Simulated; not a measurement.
{"formula": "CaWON2", "space_group": "Pmc2_1", "property": "Bader charges", "method": {"name": "r²SCAN, with Bader's analysis of the density", "program": "our DFT code", "known_error": "In our tests on over 100 crystals, our DFT code's and VASP's mean charges of an element differed by 0.01 e in the median, and by about 0.3 e at most, in perchlorates, where our DFT code's match a calculation with all the electrons."}, "notes": ["Sites are numbered by element in the order of the structure's list, and are given only where an element's atoms differ by 0.05 e or more.", "A Bader charge is not an oxidation state: in a salt it's usually smaller, and in an alloy it also counts how the atoms share the space.", "Our own script averages the atoms' charges, and gives any maximum of the density on a bond between two like atoms of a non-metal or metalloid to those atoms.", "The values leave out spin–orbit coupling.", "The remaining notes are on the crystal's structure and ground state.", "The gap in r²SCAN is typically 20 to 30% too narrow, by our tests."], "structure": {"cell": {"a": 3.626, "b": 6.101, "c": 5.801}, "sites": [["Ca", "2a", 0, 0.1614, 0], ["W", "2b", 0.5, 0.3154, 0.4797], ["O", "2b", 0.5, 0.1027, 0.7203], ["N", "2a", 0, 0.2299, 0.4074], ["N", "2b", 0.5, 0.431, 0.1347]], "relaxed_in": "r²SCAN", "starting_structure": "a calculated one from the Open Quantum Materials Database"}, "values": {"mean_charges_e": {"Ca": 1.58, "W": 2.68, "O": -1.29, "N": -1.48}, "charges_of_unlike_sites_e": {"N1": -1.52, "N2": -1.45}, "mean_basin_volumes_Å3": {"Ca": 11.9, "W": 10.5, "O": 13.6, "N": 14.1}}, "ground_state": {"method": "r²SCAN", "program": "our DFT code", "energy_above_hull_meV_per_atom": 0, "magnetic_order": "none"}, "run_times": {"this_property": ["Our DFT code, r²SCAN single point with Bader charges (10 atoms, 300 k-points): 24 s on 4 vCPUs (AMD EPYC)."]}}